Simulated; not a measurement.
{"formula": "LaSiBO5", "space_group": "P3_121", "property": "electronic permittivity and Born charges", "method": {"name": "HSE06 perturbation theory, with the ions held, on the structure from r²SCAN", "program": "dft", "known_error": "In our tests of HSE06 on 19 crystals without moments, the electronic permittivity was typically 2% from the measured one, and at worst 35% too low."}, "notes": ["The indices and the reflectance, at normal incidence, hold well below the gap and above the vibrations, and the polarisability is by Clausius and Mossotti's relation. A single permittivity is a mean over directions, and the single index and the reflectance follow from the mean electronic permittivity. The principal indices are listed lowest first, and the birefringence is their spread.", "Tensors have x along a and y in the plane of a and b, and a Born tensor is that of the atom at its site's listed position, with a row for each direction of the field. An element's sites are numbered in the structure's order.", "The structure's stability wasn't tested in HSE06.", "The remaining notes are on the crystal's structure and ground state.", "The gap in r²SCAN is typically 20 to 30% too narrow, by our tests."], "structure": {"cell": {"a": 6.839, "c": 6.797}, "sites": [["La", "3a", 0.3981, 0, "1/3"], ["Si", "3b", 0.4165, 0, "5/6"], ["B", "3a", 0.8917, 0, "1/3"], ["O", "3b", 0.9607, 0, "5/6"], ["O", "6c", 0.1371, 0.6042, 0.3308], ["O", "6c", 0.1526, 0.3434, 0.0289]], "relaxed_in": "r²SCAN", "starting_structure": "a measured one from the Crystallography Open Database"}, "values": {"electronic_permittivity": 3.15, "refractive_index": 1.77, "principal_refractive_indices": [1.77, 1.77, 1.784], "birefringence": 0.014, "reflectance_below_the_gap": 0.078, "electronic_polarisability_Å3_per_formula_unit": 9.15, "electronic_permittivity_tensor": [[3.13, 0, 0], [0, 3.13, 0], [0, 0, 3.18]], "born_charges_e": [{"site": "La", "mean": 4.15, "tensor": [[3.9, 0, 0], [0, 4.58, 0.17], [0, 0.17, 3.96]]}, {"site": "Si", "mean": 3.26, "tensor": [[3.28, 0, 0], [0, 2.93, -0.22], [0, -0.12, 3.57]]}, {"site": "B", "mean": 2.49, "tensor": [[2.5, 0, 0], [0, 2.46, -0.22], [0, -0.06, 2.52]]}, {"site": "O1", "mean": -1.87, "tensor": [[-1.42, 0, 0], [0, -1.86, -0.47], [0, -0.45, -2.33]]}, {"site": "O2", "mean": -2.06, "tensor": [[-1.29, -0.31, -0.09], [-0.32, -2.74, -0.21], [-0.09, -0.18, -2.16]]}, {"site": "O3", "mean": -1.95, "tensor": [[-2.08, 0.38, 0.33], [0.34, -2.07, -0.18], [0.3, -0.19, -1.7]]}]}, "ground_state": {"method": "r²SCAN", "program": "dft", "energy_above_hull_meV_per_atom": 0, "magnetic_order": "none"}, "notes_on_the_results": {"notes": ["The remaining notes are on the crystal's structure and ground state.", "The crystal's relaxation began in space group P3_1 with 24 atoms in the primitive cell, and ended within 0.03 Å of the higher symmetry of space group P3_121."]}, "run_times": {"this_property": ["HSE06 single point (24 atoms, 12 k-points): 23 s on 16 vCPUs (AMD EPYC).", "HSE06 DFPT permittivity and Born charges with their ground state (24 atoms, 12 k-points): 2.2 min on 16 vCPUs (AMD EPYC).", "Together these used 41 vCPU-minutes."]}}